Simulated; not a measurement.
{"series": "Crystals of Mo and Si", "what_changes": "the composition, and with it the structure", "about": "These values are gathered from the members' own records, and the series may have further members that aren't given here. A pair of members is compared in the methods that have both. The methods disagree on it if two put it in opposite orders, each by more than any stated margin, and it's otherwise too close to tell if one is within that margin. Signs are counted likewise. A percentage is null where the mean size is within the margin. Agreement between methods doesn't show that they're right.", "quantities": [{"quantity": "the static energy of formation from the elements, in eV an atom", "methods_and_checks": ["Plane-wave PAW DFT, with no Hubbard U or spin–orbit coupling. rev-vdW-DF2 made the structures, and the other functionals are single points on those. Each energy had a search for lower electronic states, and is extrapolated to no smearing. optB88-vdW is close kin to rev-vdW-DF2, so their agreement shows little, and RPBE has no dispersion, which leaves layered and molecular crystals strained or unbound. Against 26 measured enthalpies of formation of silicides and aluminides, the mean absolute error was 0.032 eV an atom (5.9% of the mean size) in rev-vdW-DF2, 0.046 (8.6%) in r²SCAN+rVV10, 0.049 (9.1%) in optB88-vdW and 0.026 (4.8%) in RPBE. In rev-vdW-DF2, 226 differences between them of over 0.1 eV an atom (0.29 on average) were 15% off, and 100% had the right sign. So rev-vdW-DF2 met our pass mark (0.07 eV an atom and 15%, with differences under 50% off and 85% right in sign). Other solids weren't checked."], "members": [{"member": "Mo3Si in Pm-3n (223)", "rev-vdW-DF2": -0.301, "r²SCAN+rVV10": -0.342, "optB88-vdW": -0.249, "RPBE": -0.311}, {"member": "Mo5Si3 in I4/mcm (140)", "rev-vdW-DF2": -0.368, "r²SCAN+rVV10": -0.412, "optB88-vdW": -0.301, "RPBE": -0.385}, {"member": "MoSi2 in I4/mmm (139)", "rev-vdW-DF2": -0.447, "r²SCAN+rVV10": -0.494, "optB88-vdW": -0.328, "RPBE": -0.465}], "agreement": {"margin": 0.01, "all methods": {"on_each_member's_sign": {"agree": 3, "disagree": 0}, "on_each_pair's_order": {"agree": 3, "disagree": 0}}, "r²SCAN+rVV10 against rev-vdW-DF2": {"on_each_member's_sign": {"agree": 3, "disagree": 0}, "on_each_pair's_order": {"agree": 3, "disagree": 0}, "mean_difference": -0.044, "mean_absolute_difference_as_percent_of_the_mean_size": 11.8, "mean_absolute_difference_in_changes_between_members_as_percent_of_their_mean_size": 4.1}, "optB88-vdW against rev-vdW-DF2": {"on_each_member's_sign": {"agree": 3, "disagree": 0}, "on_each_pair's_order": {"agree": 3, "disagree": 0}, "mean_difference": 0.0793, "mean_absolute_difference_as_percent_of_the_mean_size": 21.3, "mean_absolute_difference_in_changes_between_members_as_percent_of_their_mean_size": 45.9}, "RPBE against rev-vdW-DF2": {"on_each_member's_sign": {"agree": 3, "disagree": 0}, "on_each_pair's_order": {"agree": 3, "disagree": 0}, "mean_difference": -0.015, "mean_absolute_difference_as_percent_of_the_mean_size": 4.0, "mean_absolute_difference_in_changes_between_members_as_percent_of_their_mean_size": 5.5}}}]}